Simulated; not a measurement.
{"formula": "BaH2", "space_group": "Pnma", "property": "relaxed structure and ground state", "method": {"name": "PBE+D3", "program": "dft", "in_general": "The crystal is relaxed with density functional theory in a plane-wave PAW code, using PBE+D3, with spin. That is PBE, a GGA functional, with the D3(BJ) correction for dispersion forces. DFT starts from a learned potential's guess (PET-MAD or PET-OMat) where that lies near the starting structure, and from the starting structure too where the guess goes far. A few collinear magnetic orders are tried wherever a moment survives, and the relaxation keeps the starting symmetry unless such an order lowers it. All this is at 0 K, for perfectly ordered crystals, without zero-point energy, spin–orbit coupling or a Hubbard U."}, "structure": {"cell": {"a": 6.7, "b": 4.118, "c": 7.761}, "sites": [["Ba", "4c", 0.2399, 0.25, 0.1121], ["H", "4c", 0.3529, 0.25, 0.4282], ["H", "4c", 0.4723, 0.25, 0.8159]], "relaxed_in": "PBE+D3", "starting_structure": "a measured one from the Crystallography Open Database", "before_relaxation": {"space_group": "Pnma", "cell": {"a": 6.792, "b": 4.168, "c": 7.858}, "sites": [["Ba", "4c", 0.2397, 0.25, 0.1114], ["H", "4c", 0.354, 0.25, 0.4135], ["H", "4c", 0.457, 0.25, 0.826]]}}, "values": {"volume_Å3_per_atom": 17.85, "density_g_per_cm3": 4.32, "formation_energy_eV_per_atom": -0.573, "band_gap_eV": 2.76, "least_direct_gap_eV": 3.35, "magnetic_order": "none"}, "measured": ["Measured at an unlisted temperature: a = 6.792 Å, b = 4.168 Å and c = 7.858 Å (Zeitschrift für Kristallographie 209, 458, 1994; COD 8103886). The relaxed volume is 3.7% smaller. In the measured cell, the relaxed fractional coordinates put every atom but H within 0.01 Å of its measured place, and every H within 0.14 Å. A measured place of H is often rough, above all where it was found with X-rays, which hardly see H and put it too near the atom that it is bonded to."], "notes_on_the_results": {"notes": ["Relaxed BaH₂: space group Pnma, 12 atoms in the primitive cell, 17.85 Å³ per atom, 4.32 g/cm³", "Neighbours: Ba has 9 H at 2.57 to 2.96 Å. H1 has 4 Ba (1 at 2.57, 2 at 2.58 and 1 at 2.61 Å). H2 has 5 Ba (1 at 2.78, 2 at 2.88 and 2 at 2.96 Å). The shortest Ba–Ba distance is 3.98 Å.", "Formation energy: −0.573 eV per atom, from bcc Ba (space group Im-3m) and H₂ molecules.", "Magnetism: no moments survive from a start with parallel spins.", "Band gap (PBE+D3): 2.76 eV, indirect, from a point near k = (0.3, 0, 0) to a point near k = (0.4, 0.33, 0). The least direct gap is 3.35 eV, at a point near k = (0.4, 0.33, 0). Here k is in the reciprocal axes of the conventional cell."]}, "run_times": {"this_calculation": ["PBE+D3 single point, 2 runs (12 atoms): 9 s (54 k-points, spin-polarised) and 16 s (200 k-points) on 4 vCPUs (Intel Xeon).", "PBE+D3 relaxation (12 atoms, 54 k-points, 5 steps): 12 s on 4 vCPUs (Intel Xeon).", "PBE+D3 single point with band energies, 3 runs (12 atoms, 54 k-points): from 8 s (bands at 16 k-points) to 13 s (bands at 85 k-points) on 4 vCPUs (Intel Xeon), summing to 30 s.", "s-dftd3, D3 dispersion energies at several volumes (12 atoms): 1 s on 4 vCPUs (AMD EPYC).", "Together these used 4.5 vCPU-minutes."]}}